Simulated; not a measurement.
{"formula": "MnCrNbTe4", "space_group": "Cm", "property": "band gap", "method": {"name": "HSE06, without phonons or spin–orbit coupling", "program": "dft", "known_error": "In our tests on 44 magnetic insulators of 3d metals, HSE06 missed the measured gap, mostly an edge of absorption, by 0.7 eV on average, and was usually too wide."}, "notes": ["Whether the gap is direct is judged in the zone of the magnetic cell, which is twice as large as the crystal's primitive cell and folds its bands.", "Spin–orbit coupling, which is left out, may narrow or close this gap.", "In our tests on 257 tellurides, it took 0.2 eV off the gap in the median, and up to 0.6.", "HSE06 can open a false gap in a magnetic chalcogenide, pnictide or intermetallic compound of V, Cr, Fe, Co or Ni that is really a metal, or make a real gap far too wide: in one of our tests three times the measured one.", "HSE06 with spin–orbit coupling isn't set up here for magnets.", "The remaining notes are on the crystal's structure and ground state.", "r²SCAN can give a metal moments that are too large, or that the real one lacks, and can choose the wrong order."], "structure": {"cell": {"a": 14.67, "b": 3.956, "c": 6.97, "beta": 118.26}, "sites": [["Mn", "2a", 0, 0, 0], ["Cr", "2a", 0.2628, 0, 0.3004], ["Nb", "2a", 0.7599, 0, 0.7363], ["Te", "2a", 0.1245, 0, 0.4608], ["Te", "2a", 0.3715, 0, 0.0582], ["Te", "2a", 0.6452, 0, -0.0043], ["Te", "2a", 0.8932, 0, 0.55]], "relaxed_in": "r²SCAN", "starting_structure": "a calculated one from the Open Quantum Materials Database"}, "values": {"band_gap_eV": 0.11, "gap_type": "indirect, but nearly direct", "least_direct_gap_eV": 0.12, "band_gap_with_spin_orbit_eV": null}, "ground_state": {"method": "r²SCAN", "program": "dft", "energy_above_hull_meV_per_atom": 93, "band_gap_eV": 0.0, "band_gap_with_spin_orbit_eV": 0.0, "magnetic_order": "antiferromagnetic"}, "run_times": {"this_property": ["HSE06 single point with band energies, 3 runs (14 atoms, 54 k-points, spin-polarised): from 1.8 min (bands at 5 k-points) to 2.5 min (bands at 14 k-points) on 32 vCPUs (AMD EPYC), summing to 6.2 min.", "PBEsol+U single point, 7 runs (14 atoms, 12 k-points, spin-polarised): 13 to 23 s each on 4 vCPUs (AMD EPYC), summing to 2.0 min.", "PBEsol+U search for the lowest filling of the orbitals (14 atoms, 12 k-points, spin-polarised, light settings): 4.8 min on 4 vCPUs (AMD EPYC).", "HSE06 single point with band energies (14 atoms, 54 k-points, bands at 14 k-points, spin-polarised): 19 min on 32 vCPUs (AMD EPYC).", "Together these used 14 vCPU-hours."]}}